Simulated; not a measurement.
{"formula": "Lu2WO6", "space_group": "P2/c", "property": "point defect", "of": {"defect": "interstitial Lu"}, "method": {"name": "r²SCAN supercell at one k-point, searched from several starting structures in PBEsol, relaxed in VASP, given its energies by single points in our DFT code, corrected for its size, and set against HSE06's band edges", "program": "VASP 6.6.1 for the supercells' structures, with our DFT code for their energies, our DFT code for the band edges and the permittivity, our DFT code for the search for higher spins, and pydefect 0.10.1 for the correction", "known_error": "This sort of defect wasn't checked systematically, but donors' levels deeper than 0.1 eV were 0.4 eV from measured ones on average, and anion vacancies' 0.6 eV; formation energies were 0.5 eV off for Schottky and Frenkel pairs, nearly all in halides, and a like calculation of neutral oxygen vacancies was 0.8 eV off. All those tests but the oxygen vacancies' had VASP's energies for the supercells, and not our DFT code's. For those energies the cells weren't relaxed again in our DFT code, which would usually change the energies only slightly. A capture's relaxation and emission peak are more sensitive to that."}, "notes": ["Charges from +3 to +1 were calculated, in a supercell of 72 atoms whose images lie 9.2 Å apart. There, at one mean-value k-point, away from Γ, VASP relaxed seven defect structures with PBEsol, and then, with r²SCAN, the best at each charge that the defect held. A relaxation stops, often at its first step in the second functional, once it is predicted to gain under 4 meV more in the first or 8 meV in the second, and that gain is counted. One that runs out of steps may have up to 50 meV left. The size correction (after Kumagai and Oba) uses a static permittivity of 16 to 29 by axis.", "The remaining notes are on the crystal's structure and ground state.", "In a wide-gap oxide of Ti, V, Nb, Ta, Mo or W, the gap in r²SCAN is typically 0 to 15% below the measured edge of absorption, by our tests.", "With spin–orbit coupling a gap in r²SCAN is usually too narrow, so it needn't be nearer the real one than the gap without."], "caution": "Some of these results are doubtful; see the notes after them.", "values": {"host_band_gap_eV": 4.71, "stable_charges": null, "transition_levels": [{"charges": "+3/+2", "above_valence_band_eV": 3.53, "below_conduction_band_eV": 1.18}, {"charges": "+2/+1", "above_valence_band_eV": null, "below_conduction_band_eV": null}, {"charges": "+1/0", "above_valence_band_eV": null, "below_conduction_band_eV": null}], "formation_energy_with_fermi_level_at_valence_band_top_eV": {"+3": -4.97, "+2": -1.44, "+1": null, "0": null}, "formation_energy_with_fermi_level_in_mid_gap_eV": 2.1, "growth_for_these_energies": {"favours_the_defect": "most", "chemical_potentials_from_elements_at_0_K_eV": {"Lu": -4.62}, "in_equilibrium_with": ["elemental W", "solid Lu₆WO₁₂ from the Materials Project"]}, "opposite_growth": {"chemical_potentials_from_elements_at_0_K_eV": {"Lu": -8.47}, "in_equilibrium_with": ["O₂ gas at 1000 K and 1 bar", "solid Lu₂W₃O₁₂ from the Materials Project"], "adds_to_formation_energy_eV": 3.85}, "unpaired_electrons": {"+3": 0, "+2": 1, "+1": null}, "capture_of_a_carrier": {"charge_before": 2, "captures": "hole", "zero_phonon_line_eV": 3.53, "relaxation_energy_eV": 0.87, "mean_phonon_energy_meV": 73, "huang_rhys_factor": 11.9, "classical_barrier_to_nonradiative_capture_eV": 2.04, "emission_peak_if_radiative_eV": 2.66, "emission_width_at_300_K_eV": 0.63}}, "structure": {"cell": {"a": 7.536, "b": 5.258, "c": 11.195, "beta": 104.74}, "sites": [["Lu", "2e", 0, 0.1833, 0.25], ["Lu", "2f", 0.5, 0.2395, 0.25], ["Lu", "4g", 0.2963, 0.3167, 0.9213], ["W", "4g", 0.2213, 0.2438, 0.6132], ["O", "4g", 0.012, 0.142, 0.8863], ["O", "4g", 0.1326, 0.3466, 0.4499], ["O", "4g", 0.2105, 0.4827, 0.2291], ["O", "4g", 0.2894, 0.036, 0.7744], ["O", "4g", 0.3476, 0.0332, 0.0696], ["O", "4g", 0.4396, 0.4588, 0.604]], "relaxed_in": "r²SCAN", "starting_structure": "a measured one from the Crystallography Open Database"}, "ground_state": {"method": "r²SCAN", "program": "our DFT code", "energy_above_hull_meV_per_atom": 0, "magnetic_order": "none"}, "notes_on_the_results": {"notes": ["Aligned by the mean electrostatic potential, HSE06's valence-band top lies 0.84 eV below r²SCAN's, and its conduction-band bottom 0.44 eV above r²SCAN's, whose gap is 3.43 eV with the supercell's settings. These values leave out spin–orbit coupling, which narrows the ground state's gap by 0.16 eV. Unless it is said below, a deep level stays put while those edges move, so its depth changes by that edge's shift.", "The formation energies and levels are from single points in our DFT code with r²SCAN, at the same k-point, on the structures that VASP relaxed: the perfect cell's and the defect's at charges of +3, +2 and +1. The elements' energies are our DFT code's too, as the chemical potentials are. The structures, the spins, the orbitals that decide which states count, the band masses and the relaxation that follows a capture are VASP's. So are r²SCAN's own gap and band edges above.", "The level (+1/0) isn't settled: at a charge of 0, its electron might trap itself in so polar a crystal, and no distortion that would trap it was calculated. It isn't known whether the defect can turn negative.", "At a charge of +3, it has 6 O at 2.07 to 2.29 Å. At a charge of +2, with one unpaired electron and 72% of the atoms' spin on one W, it has 6 O at 2.09 to 2.29 Å. At a charge of +1, it has 6 O at 2.11 to 2.31 Å.", "From its element at 0 K, whatever else that would form, it costs 4.62 eV less.", "Where a closed shell's last filled and first empty orbitals lay close in energy and were at least partly localised, our DFT code relaxed it in r²SCAN both without spin and as a triplet. For the charge of +1, where they lay 0.16 eV apart, the triplet lies 0.12 eV higher than the closed shell once the spread carriers have moved with the band edges (0.32 eV lower before). So the spin at +1 is unsure in r²SCAN. No state with opposed spins and no net moment was sought.", "For the charge of +1 the higher spin is passed over only for how its spread carriers are counted. With the true, wider gap the defect might hold them otherwise than in r²SCAN, and that spin might then be the lower. So the energy at a charge of +1 turns on that, and isn't settled. That leaves the list of stable charges and the levels (+2/+1) and (+1/0) unsettled.", "At a charge of +2 the defect can capture a hole from the valence-band top, which frees 3.53 eV. The atoms then move, by 2.2 amu^½ Å in mass-weighted distance, and give 0.87 eV to phonons, so the emission peaks at 2.66 eV. Of that relaxation, 0.29 eV is the correction for the cell's size, mostly for the ions' polarisation beyond it. The motion and its forces are only those within the cell. By the forces that set off that motion, the phonons' mean energy is 73 meV, and so the Huang–Rhys factor is 12. That makes the band 0.59 eV wide at half its height in the cold, and 0.63 eV at 300 K. The two states' parabolas cross 2.0 eV up, which is the classical barrier to capture without light. Any error in HSE06's gap passes into these energies. Stiff modes rule the phonons' mean energy, so the Huang–Rhys factor is a lower bound. In our tests in GaN, this method's emission peaks were 0.15 to 0.9 eV too low.", "These further numbers aren't settled. With a calculated band mass of 2.5 free-electron masses, a hydrogen-like model would bind the electron at a charge of 0 by roughly 0.087 eV.", "These numbers aren't settled, and are only for information. The charges that came out stable are +3, +2, +1 and 0. With the Fermi level at the valence-band top, the formation energy came out at 2.76 eV at a charge of +1 and 7.39 eV or less at 0. A bound isn't a run's energy, but that of the next charge with a weakly bound carrier added. Counted from the valence-band top, the runs put the level (+2/+1) at 4.20 eV.", "O₂ is taken as no richer than at 1000 K and 1 bar, and all else is at 0 K. With the Fermi level less than 1.66 eV above the valence-band top its energy is below zero, so it would form until it had pushed the Fermi level back.", "Each charge's spin was chosen at a k-point that splits degenerate levels, and in PBEsol unless another came close there or a triplet was run as above, so a higher one may be the true one. Only its likeliest places were calculated, so a lower one may have been missed. Only the nearest neighbours are listed, so longer bonds may be left out. In such a compound of W, HSE06's gap may be too wide as well as too narrow, and the levels' depths err with it. The edges' error also passes into the formation energies of charged states, and of those with a shallow or localised carrier.", "The remaining notes are on the crystal's structure and ground state.", "Learned potentials relaxed some other structures of this formula and put them higher, and DFT didn't calculate them, so one may still be lower.", "The ground state's band edges weren't searched for again with spin–orbit coupling, so its gap with that may be too wide."]}, "run_times": {"this_property": ["Our DFT code, r²SCAN single point, 5 runs: from 28 s (72 atoms, 1 k-point) to 71 s (73 atoms, 1 k-point, spin-polarised, charged cell) on 4 vCPUs (Intel Xeon), summing to 3.7 min.", "Our DFT code, HSE06 single point with band energies (36 atoms, 12 k-points, bands at 3 k-points): 3.9 min on 16 vCPUs (AMD EPYC).", "Our DFT code, r²SCAN single point with band energies (36 atoms, 50 k-points, bands at 4 k-points): 32 s on 4 vCPUs (Intel Xeon 6975P-C).", "Our DFT code, r²SCAN DFPT Γ-point phonons, permittivity and Born charges with their ground state (36 atoms, 24 k-points, further k-points of its own for the field's response): 1.8 min on 16 vCPUs (AMD EPYC).", "pydefect, finite-size charge corrections, 13 runs: 2 to 3 s each on 4 vCPUs (AMD EPYC), summing to 34 s.", "Our DFT code, r²SCAN relaxation of a supercell's atoms, to compare its spins, 2 runs (73 atoms, 1 k-point): 56 s (3 steps) and 5.7 min (spin-polarised, 8 steps) on 4 vCPUs (Intel Xeon).", "Its runs, timed or not, include those on the perfect crystal, and any on an element, but not those behind its hull of competing phases."]}}